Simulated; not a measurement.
{"formula": "Ru2GaB", "space_group": "Cmcm", "property": "Bader charges", "method": {"name": "r²SCAN, with Bader's analysis of the density", "program": "our DFT code", "known_error": "In our tests on over 100 crystals, our DFT code's and VASP's mean charges of an element differed by 0.01 e in the median, and by about 0.3 e at most, in perchlorates, where our DFT code's match a calculation with all the electrons."}, "notes": ["A Bader charge is not an oxidation state: in a salt it's usually smaller, and in an alloy it also counts how the atoms share the space.", "Our own script averages the atoms' charges, and gives any maximum of the density on a bond between two like atoms of a non-metal or metalloid to those atoms.", "Electrons between the atoms, as in an electride, count as an atom's unless the density has a maximum there."], "structure": {"cell": {"a": 2.952, "b": 10.753, "c": 5.954}, "sites": [["Ru", "8f", 0, 0.1426, 0.003], ["Ga", "4c", 0, 0.4938, 0.25], ["B", "4c", 0, 0.7133, 0.25]], "relaxed_in": "r²SCAN", "starting_structure": "a calculated one from the Open Quantum Materials Database"}, "values": {"mean_charges_e": {"Ru": -0.21, "Ga": 0.55, "B": -0.12}, "mean_basin_volumes_Å3": {"Ru": 14.6, "Ga": 10.7, "B": 7.3}}, "ground_state": {"method": "r²SCAN", "program": "our DFT code", "energy_above_hull_meV_per_atom": 0, "magnetic_order": "none"}, "run_times": {"this_property": ["Our DFT code, r²SCAN single point with Bader charges (8 atoms, 1,120 k-points): 37 s on 4 vCPUs (AMD EPYC)."]}}